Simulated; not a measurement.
{"step": "cyclo[C(CH3)(SiCl2)CHCHCHCH]* → (MeCp)* + SiCl2*", "abbreviations": {"MeCp": "methylcyclopentadienyl, C6H7"}, "face": "ZrSi₂(021)", "about": "Part of a network of reactions for the thermal atomic layer deposition of ZrSi2 on itself. The slab was cut from the crystal at rev-vdW-DF2's lattice (a = 3.698, b = 14.789, c = 3.674 Å), and is 8.9 Å thick, with its lowest 56% of atoms held and Si outermost. In rev-vdW-DF2 it had the lowest surface energy, by only 2.8%, of 36 endings of 9 low-index faces that aren't polar, each in its smallest cell, at chemical potentials midway between those of the film's equilibria with its two neighbouring solids. In rev-vdW-DF2's tests of this slab with Cl, CO and an adatom, a finer k-mesh than the energies' moved an energy of adsorption by up to 0.02 eV (1.3%), a wider cell (where the site was the same) by 0.03 eV (2.3%), and more held layers by 0.10 eV (7.1%), where the percentages are of those energies' mean size. By rev-vdW-DF2's static energies this ending would take up more Si even at the film's Si-poor limit, so a lone fragment here binds to a face that would probably be partly covered.", "method": "Plane-wave PAW DFT in our DFT code. rev-vdW-DF2 made the structures and vibrations, from starts that learned potentials proposed, and r²SCAN+rVV10, optB88-vdW and RPBE are single points on those structures. optB88-vdW is close kin to rev-vdW-DF2, so their agreement shows little, and RPBE has no dispersion, so it binds large fragments too weakly. A star marks what is adsorbed. Each fragment is alone in its cell on a clean face, where a film that grows is crowded and rough. Energies are electronic, with no zero-point energy unless they say so. The slab is Zr18Si36, with its lowest 30 atoms held, in a cell of 0.92 nm² by 27.5 Å, with a dipole correction. Its k-mesh is 2×2 shifted for structures and 3×3 for energies, which are extrapolated from a Gaussian smearing of 0.2 eV. Each energy had a search for lower electronic states. rev-vdW-DF2's also tested for a magnet, and the other methods have spin only where it found one. Wavenumbers are with the slab held still, so by the reduced mass the stretch of a bond to one of its atoms is too low, by up to about half where that atom is much the lighter. Reactants and products are each at their lowest found, and apart, from runs that aren't among those timed here. Atoms count as bonded within 1.22 times the sum of their covalent radii plus 0.1 Å, and hollows of different stacking aren't told apart.", "search": "The learned potential PET-MAD began 18 scans and 40 guesses with the bonds half made, and refined the lowest, which it also tried at 24 other places. Another learned potential climbed from 32 copies of the lowest tops. DFT tried 4 of the lowest paths, and a lower one may exist. Moves between sites and conformers are taken to be faster than the step. One calculator jumped between all these structures, which is the likely cause of any warning on its trajectory's energy.", "known_errors": ["Against 15 barriers of small molecules on Ru, Rh, Ir and NiAl, derived from measurements (three are those of functionals that match molecular beams, one of them RPBE), the mean absolute error was 0.41 eV (46% of the mean size) in rev-vdW-DF2, 0.50 (55%) in r²SCAN+rVV10, 0.35 (39%) in optB88-vdW and 0.16 (18%) in RPBE. On average rev-vdW-DF2 put the 7 from the gas 0.56 eV (77%) too low, the 5 splittings on the surface 0.29 eV (31%) too low and the 3 recombinations 0.28 eV (22%) too high. In rev-vdW-DF2, 29 differences between them of over 0.2 eV (0.87 on average) were 58% off, and 86% had the right sign. So rev-vdW-DF2 missed our pass mark (0.2 eV and 25%, with differences under 50% off and 85% right in sign). RPBE met it. Trends between faces are barely tested. No measured case had a halogen, a precursor or a large ligand, or was on Mo or a silicide.", "A random 162 steps were searched again on PET-MAD alone, about three times as hard and from another seed. In rev-vdW-DF2 its top was over 0.1 eV lower (about 14% of a typical barrier) in 24, and that much higher in 11. Only 10 of the lower ones were converged saddles that lead to the products, and those were at most 0.5 eV lower.", "As a test of the program alone, VASP made r²SCAN+rVV10 single points on the same structures for 1099 steps of smaller fragments without spin. Its barriers differed from our DFT code's by a mean 0.004 eV (0.6% of their mean size), and by at most 0.03."], "outcome": "The top is a saddle that was converged on DFT's forces, with a negative curvature along its mode. DFT relaxations from its two sides gave the structures before and after it. Those could stop at 0.05 eV/Å, so either may be a shelf and no true minimum.", "top_above_the_reactants_eV": {"rev-vdW-DF2": 0.72, "r²SCAN+rVV10": 0.96, "optB88-vdW": 0.69, "RPBE": 0.6, "range": "0.36 eV, 48% of their mean size (0.27 eV without RPBE)"}, "reaction_energy_eV": {"rev-vdW-DF2": -0.54, "r²SCAN+rVV10": -0.57, "optB88-vdW": -0.54, "RPBE": -0.84, "range": "0.30 eV, 48% of their mean size (0.03 eV without RPBE)", "signs": "agree"}, "rates": {"about": "By transition-state theory, at kT/h over the highest in free energy of the top and the two sides, with no tunnelling, diffusion or count of equivalent paths. Where two fragments meet, a constant is per site, and is to be multiplied by both coverages. The adsorbate's atoms vibrate harmonically on a rigid slab, with imaginary modes and those under 50 cm⁻¹ raised to that, which understates the entropy of what is loosely bound.", "°C": [200, 300, 400], "forward": {"rev-vdW-DF2_zero_point_change_to_the_top_eV": -0.02, "rev-vdW-DF2_prefactor_over_the_top_at_300_°C_per_s": "2.1e+13", "log10_rate_constant_per_s": {"rev-vdW-DF2": [5.9, 7.2, 8.1], "r²SCAN+rVV10": [3.3, 5.1, 6.3], "optB88-vdW": [6.2, 7.5, 8.4], "RPBE": [7.1, 8.2, 9.0], "range": [3.8, 3.1, 2.7], "range_without_RPBE": [2.9, 2.4, 2.1]}}, "backward": {"rev-vdW-DF2_zero_point_change_to_the_top_eV": -0.03, "rev-vdW-DF2_prefactor_over_the_top_at_300_°C_per_s": "9.9e+11", "log10_rate_constant_per_s": {"rev-vdW-DF2": [-1.1, 1.2, 2.8], "r²SCAN+rVV10": [-4.0, -1.2, 0.7], "optB88-vdW": [-0.8, 1.5, 3.0], "RPBE": [-3.1, -0.5, 1.4], "range": [3.2, 2.7, 2.3], "range_without_RPBE": [3.2, 2.7, 2.3]}}}, "in_rev-vdW-DF2": {"apart": {"cyclo[C(CH3)(SiCl2)CHCHCHCH]*": "Si to 1 Si; Cl to 1 Zr; C to 1 Si; C to 1 Si and 1 Zr", "(MeCp)*": "C to 1 Zr; C to 1 Si", "SiCl2*": "Si to 2 Si and 1 Zr"}, "along_the_path": {"before": {"eV_against_the_top_on_the_structures_mesh": -0.04, "parting_C5–Si6_Å": 2.06, "bonded": "Si to 1 Zr; C to 1 Si and 1 Zr; H to 1 Zr"}, "top": {"eV_against_the_top_on_the_structures_mesh": 0.0, "parting_C5–Si6_Å": 2.33, "bonded": "Si to 1 Zr; C to 1 Si; H to 1 Zr"}, "after": {"eV_against_the_top_on_the_structures_mesh": -0.49, "parting_C5–Si6_Å": 3.53, "bonded": "Si to 1 Si and 1 Zr; C to 1 Si"}}, "at_the_top": {"bonds_to_the_slab_Å": {"Si6–Zr(s)": [2.77], "C15–Si(s)": [2.02], "H16–Zr(s)": [2.32]}, "own_bonds_Å": {"C1–C5": 1.52, "C5–Si6": 2.33, "Si6–Cl7": 2.18, "Si6–Cl8": 2.12, "C5–C9": 1.42, "C9–C11": 1.41, "C11–C13": 1.38, "C5–C15": 1.53, "C13–C15": 1.48}, "bader_charge_e": -0.82, "bader_charges_e": {"C1": 0.03, "C5": -0.21, "Si6": 1.25, "Cl7": -0.72, "Cl8": -0.74, "C9": -0.02, "C11": -0.01, "C13": -0.06, "C15": -0.55}, "work_function_eV": {"clean": 4.95, "with_it": 4.33}, "d_band_centre_of_the_bonded_atoms_when_clean_eV": 1.3, "largest_move_of_a_slab_atom_Å": 0.14, "wavenumbers_cm-1": "118i 36 51 75 92 113 114 141 157 170 193 204 224 269 284 359 382 455 539 591 647 739 798 843 856 920 943 953 1004 1042 1080 1094 1154 1180 1227 1348 1362 1390 1416 1430 1475 2606 2908 2959 3038 3066 3109 3134", "structure_Å": "C1 0.00 0.00 2.52; H2 0.33 0.62 1.67; H3 0.60 0.28 3.39; H4 -1.06 0.25 2.73; C5 0.10 -1.49 2.23; Si6 2.29 -1.88 1.52; Cl7 2.83 -3.61 2.74; Cl8 3.19 -0.41 2.77; C9 0.18 -2.40 3.32; H10 0.76 -2.20 4.22; C11 -0.57 -3.56 3.07; H12 -0.61 -4.44 3.72; C13 -1.25 -3.40 1.89; H14 -1.97 -4.10 1.46; C15 -0.88 -2.12 1.25; H16 -1.76 -1.43 1.14; Zr(s) 2.61 -2.26 -1.20; Si(s) -0.08 -2.71 -0.51; Zr(s) -2.36 -1.19 -1.08"}}, "run_times": ["a search for a fragment's poses with the learned potential PET-MAD (70 atoms): 462 s on 16 vCPUs (Intel Xeon).", "a search for a step's saddles with the learned potential PET-MAD (70 atoms): 1,057 s on 16 vCPUs (Intel Xeon).", "rev-vdW-DF2 search for a saddle and its ends in our DFT code, with the learned potential PET-MAD choosing the steps, 2 runs (70 atoms): 207 to 505 s each on 16 vCPUs (AMD EPYC).", "rev-vdW-DF2 relaxation of a slab in our DFT code (54 atoms): 18 s on 16 vCPUs (AMD EPYC).", "rev-vdW-DF2 single point on a slab in our DFT code, with a search for lower electronic states, 3 runs (54 to 70 atoms): 10 to 330 s each on 16 vCPUs (AMD EPYC, Intel Xeon).", "r²SCAN+rVV10 single point on a slab in our DFT code, with a search for lower electronic states, 2 runs (54 to 70 atoms): 92 to 227 s each on 16 vCPUs (AMD EPYC, Intel Xeon).", "optB88-vdW single point on a slab in our DFT code, with a search for lower electronic states, 2 runs (54 to 70 atoms): 46 to 75 s each on 16 vCPUs (AMD EPYC, Intel Xeon).", "RPBE single point on a slab in our DFT code, with a search for lower electronic states, 2 runs (54 to 70 atoms): 27 to 42 s each on 16 vCPUs (AMD EPYC, Intel Xeon).", "searches for saddles and their ends with a learned potential, and not DFT (70 atoms): 25 s on one shared H100.", "rev-vdW-DF2 force constants of an adsorbate by finite differences in our DFT code, 3 runs (70 atoms): 381 to 1,340 s each on 16 vCPUs (Intel Xeon)."]}